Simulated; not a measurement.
{"formula": "RbThSe2F", "space_group": "P2_1/m", "property": "electric field gradients and quadrupole couplings", "method": {"name": "r²SCAN+rVV10", "program": "dft", "known_error": "In our tests on 74 crystals, 83 quadrupole couplings of various elements lay typically 10% from the measured ones, and within 25% four times in five, though small ones can be far off."}, "notes": ["The gradients are for atoms at rest. Vzz is the tensor's principal value of largest size. A coupling is the size of eQVzz/h, for the isotope's tabulated quadrupole moment Q (Stone, IAEA, INDC(NDS)-0833, 2021). A site's number counts its element's sites in the structure's order.", "Spin–orbit coupling is left out, which can move the gradients at and beside Th. In our tests it moved some heavy elements' by next to nothing, and Bi's in Bi₂Se₃ by over half.", "We haven't compared a gradient at Th with measurement, so the known error doesn't cover it.", "The remaining notes are on the crystal's structure and ground state.", "The gap in r²SCAN+rVV10 is typically 20 to 30% too narrow, by our tests."], "caution": "Some of these results are doubtful; see the notes after them.", "structure": {"cell": {"a": 7.89, "b": 4.332, "c": 9.403, "beta": 107.57}, "sites": [["Rb", "2e", 0.2068, 0.25, 0.3034], ["Th", "2e", 0.3086, 0.25, 0.8155], ["Se", "2e", 0.6803, 0.25, 0.3816], ["Se", "2e", 0.6977, 0.25, 0.9685], ["F", "2e", 0.0221, 0.25, 0.7573]], "relaxed_in": "r²SCAN+rVV10", "starting_structure": "a calculated one from the Alexandria database"}, "values": {"sites": {"Rb": {"Vzz_1e21_V_per_m2": -1.71, "asymmetry": 0.97, "Vzz_axis": "along b", "isotope": "87Rb", "quadrupole_coupling_size_MHz": 5.51, "highest_NQR_line_MHz": 3.15}, "Th": {"Vzz_1e21_V_per_m2": -18.1, "asymmetry": 0.99, "isotope": "229Th", "quadrupole_coupling_size_MHz": 1358, "highest_NQR_line_MHz": 360}, "Se1": {"Vzz_1e21_V_per_m2": 1.69, "asymmetry": 0.34}, "Se2": {"Vzz_1e21_V_per_m2": -1.73, "asymmetry": 0.24}, "F": {"Vzz_1e21_V_per_m2": 1.15, "asymmetry": 0.72}}}, "ground_state": {"method": "r²SCAN+rVV10", "program": "dft", "energy_above_hull_meV_per_atom": 38, "magnetic_order": "none"}, "notes_on_the_results": {"notes": ["Where the asymmetry is near 1, Vzz's sign and axis say little."]}, "run_times": {"this_property": ["r²SCAN+rVV10 single point with electric field gradients (10 atoms, 120 k-points): 39 s on 4 vCPUs (Intel Xeon)."]}}